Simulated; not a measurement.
{"formula": "CuAlCr4Te8", "space_group": "F-43m", "property": "lattice thermal conductivity", "of": {"temperature_K": 300}, "method": {"name": "the phonons' Boltzmann equation with three-phonon, four-phonon and isotope scattering but none by spins, and wave-like tunnelling between branches, on forces from r²SCAN+rVV10", "program": "The DFT code, phono3py 4.13 and FourPhonon 1.3, with our own scripts for the force constants", "known_error": "In our test of r²SCAN near 300 K on 44 crystals that are bonded in three dimensions, it lay typically 13% above single crystals' measured values and 50% above polycrystals', and one in ten was off by a factor of 2. None of those was a metal or a magnet, or held hydrogen."}, "notes": ["The crystal is taken as perfectly ordered, and any mixing of its elements on one kind of site, as in a solid solution, would usually lower the conductivity, and greatly if their masses differ widely.", "The conductivity is a mean over directions, for the perfect lattice as it is at 0 K, whether or not that survives to this temperature.", "The strongest bonds set the cubic forces' share, which says little of a loosely held atom.", "The carriers' medians are weighted by the heat that each mode carries, and that of the free path needn't be the product of the other two. These medians follow whichever modes still carry the heat, so more scattering can raise them.", "Branches are counted from the lowest at each wavevector.", "The phonons' mesh has 729 wavevectors, and a listed mode's share of the heat is that of all its equivalent wavevectors together. The modes nearest Γ also stand for the longer waves that the mesh misses, so their shares, and those of the lowest frequencies, depend on the mesh.", "Tunnelling between branches is in the conductivity, and is left out of the shares of the heat and of the medians.", "An element's sites are numbered in the order in which the structure lists them.", "The heat capacity and the diffusivity too are the vibrations' alone.", "Wavevectors q are in the reciprocal axes of the conventional cell.", "The values leave out spin–orbit coupling.", "The remaining notes are on the crystal's structure and ground state.", "The ground state's band edges weren't searched for again with spin–orbit coupling, so its gap with that may be too wide. The ground state's two gaps alone don't show whether spin–orbit coupling has inverted the bands.", "Without a U, the gap in r²SCAN+rVV10 of a compound with moments on an open d shell can be several times too narrow.", "With spin–orbit coupling a gap in r²SCAN+rVV10 is usually too narrow, unless the bands are inverted, so it needn't be nearer the real one than the gap without.", "r²SCAN+rVV10 can choose the wrong magnetic order, or give one to a crystal that really has none."], "caution": "Some of these results are doubtful; see the notes after them.", "values": {"conductivity_W_per_m_K": 9.1, "isotopically_pure_conductivity_W_per_m_K": 9.4, "conductivity_in_100_nm_grains_W_per_m_K": 3.9, "frequency_below_which_heat_is_carried_in_100_nm_grains_cm-1": {"50%": 52, "90%": 93}, "percent_of_heat_by_the_lowest_three_branches_in_100_nm_grains": 65, "lattice_thermal_diffusivity_mm2_per_s": 6.0, "isochoric_heat_capacity_MJ_per_m3_K": 1.52, "heat_carriers": {"median_free_path_nm": 140, "median_speed_km_per_s": 2.0, "median_lifetime_ps": 55, "percent_of_heat_capacity_that_carries_half_the_heat": 0.92}, "frequency_below_which_heat_is_carried_cm-1": {"50%": 37, "90%": 77}, "percent_of_heat_by_frequency_cm-1": {"0 to 20": 15, "20 to 30": 22, "30 to 40": 17, "40 to 50": 16, "50 to 60": 10, "60 to 70": 6, "70 to 80": 5, "80 to 90": 4, "90 to 100": 2, "over 100": 3}, "percent_of_heat_by_branch": {"1": 23, "2": 32, "3": 27, "4": 2, "5": 2, "6": 3, "7 to 42": 11}, "modes_that_carry_the_most_heat": [{"branch": 3, "at": "q = (1/9, 1/9, 1/9)", "equivalent_wavevectors": 8, "frequency_cm-1": 24, "speed_km_per_s": 4.1, "lifetime_ps": 190, "percent_of_heat": 8.1}, {"branch": 3, "at": "q = (1/3, 1/9, 1/9)", "equivalent_wavevectors": 24, "frequency_cm-1": 43, "speed_km_per_s": 3.6, "lifetime_ps": 56, "percent_of_heat": 3.9}, {"branch": 2, "at": "q = (2/9, 0, 0)", "equivalent_wavevectors": 6, "frequency_cm-1": 15, "speed_km_per_s": 2.2, "lifetime_ps": 390, "percent_of_heat": 3.4}, {"branch": 1, "at": "q = (2/9, 0, 0)", "equivalent_wavevectors": 6, "frequency_cm-1": 15, "speed_km_per_s": 2.2, "lifetime_ps": 390, "percent_of_heat": 3.4}, {"branch": 2, "at": "q = (2/9, 2/9, 0)", "equivalent_wavevectors": 12, "frequency_cm-1": 21, "speed_km_per_s": 2.2, "lifetime_ps": 220, "percent_of_heat": 3.4}, {"branch": 1, "at": "q = (1/9, 1/9, 1/9)", "equivalent_wavevectors": 8, "frequency_cm-1": 12, "speed_km_per_s": 2.0, "lifetime_ps": 300, "percent_of_heat": 3.1}, {"branch": 2, "at": "q = (1/9, 1/9, 1/9)", "equivalent_wavevectors": 8, "frequency_cm-1": 12, "speed_km_per_s": 2.0, "lifetime_ps": 300, "percent_of_heat": 3.1}, {"branch": 3, "at": "q = (2/9, 2/9, 0)", "equivalent_wavevectors": 12, "frequency_cm-1": 37, "speed_km_per_s": 3.7, "lifetime_ps": 76, "percent_of_heat": 3.1}], "heat_capacity_weighted_anharmonic_linewidth_percent_of_frequency": 0.82, "cubic_forces_at_classical_thermal_displacements_percent_of_harmonic": 19, "four_phonon_percent_of_heat_carrying_phonons_scattering": 7, "tunnelling_percent_of_conductivity": 1}, "structure": {"cell": {"a": 11.305}, "sites": [["Cu", "4a", 0, 0, 0], ["Al", "4c", 0.25, 0.25, 0.25], ["Cr", "16e", 0.6285, 0.6285, 0.6285], ["Te", "16e", 0.384, 0.384, 0.384], ["Te", "16e", 0.8679, 0.8679, 0.8679]], "relaxed_in": "r²SCAN+rVV10", "starting_structure": "a calculated one, made by putting other elements into a structure from the Materials Project or the Crystallography Open Database and relaxing it with the learned potential PET-OMat"}, "ground_state": {"method": "r²SCAN+rVV10", "program": "dft", "energy_above_hull_meV_per_atom": 0, "magnetic_order": "antiferromagnetic", "kind_of_order_is_decided_in_this_method": false}, "notes_on_the_results": {"notes": ["The force constants were fitted to the forces in 28 randomly displaced supercells, without the long-range forces of Born charges, which couldn't be calculated.", "The forces are those of the antiferromagnetic state that was calculated, at 0 K. Its spins then have less symmetry than the crystal, so the fit averages the force constants over their domains, and misses the harmonic forces by 2.2%. Heat that the spins carry is left out, and so is their scattering of phonons. That scattering would lower the lattice's part, above all where the spins are disordered. In our test at 300 K, MnF₂, MnO and MnTe, and NiO and Fe₂O₃ with a U, came out at 0.7 to 1.4 times their measured conductivities, but Cr₂O₃ at 3.4 times.", "The conductivity would be 8% higher without four-phonon scattering, and 1% lower in the relaxation-time approximation.", "Our own correction for the longest sound waves, which phono3py's mesh samples poorly, gives 12% of the conductivity.", "The grains' walls are taken to scatter every phonon. The conductivity in grains includes 0.12 W/(m K) of tunnelling, which was calculated again with the walls' scattering added to the modes' widths.", "By the fitted force constants, the lowest optical mode at Γ is 72 cm⁻¹, with 82% of its kinetic energy on Te (44% on Te2 and 38% on Te1) and 18% on Cr; and the lowest mode of the waves that double the cell, at L, is 42 cm⁻¹, moving the atoms mostly across the wavevector, with 80% of its kinetic energy on Te (44% on Te2 and 36% on Te1) and 16% on Cr. A mode can be low because its atoms are heavy, so these shares needn't show which atom is held most loosely.", "A separate calculation of its harmonic spectrum, by frozen waves, found no imaginary mode at its own wavevectors.", "The remaining notes are on the crystal's structure and ground state.", "The magnetic order is undecided, since the lowest states are too close to rank with confidence.", "The gap depends on the order: in r²SCAN+rVV10 and on the same k-points, another state, with a net moment of 12.0 μB per formula unit, has no gap."]}, "run_times": {"this_property": ["Drawing of randomly displaced supercells: 2 s on 4 vCPUs (AMD EPYC).", "r²SCAN+rVV10 single point, 32 runs (spin-polarised): from 1.9 min (84 atoms, 12 k-points) to 7.5 min (140 atoms, 20 k-points) on 16 vCPUs (AMD EPYC), summing to 2.0 h.", "PBEsol+U single point, 6 runs (28 atoms, 18 k-points, spin-polarised): 33 to 96 s each on 4 vCPUs (AMD EPYC), summing to 7.2 min.", "PBEsol+U single point (28 atoms, 150 k-points, spin-polarised): 40 s on 16 vCPUs (AMD EPYC).", "PBEsol+U search for the lowest filling of the orbitals (28 atoms, 4 k-points, spin-polarised, light settings): 18 s on 4 vCPUs (AMD EPYC).", "PBEsol+U relaxation, 2 runs (28 atoms, spin-polarised): 42 s (64 k-points, 2 steps) and 50 s (36 k-points, 5 steps) on 16 vCPUs (AMD EPYC).", "PBEsol+U single point with band energies, 2 runs (28 atoms, 150 k-points, spin-polarised): 86 s (bands at 14 k-points) and 2.1 min (bands at 58 k-points) on 16 vCPUs (AMD EPYC).", "phono3py and FourPhonon, phonon Boltzmann transport with three-phonon scattering and randomly sampled four-phonon processes, after a fit of force constants to given forces (14 atoms, 729 three-phonon q-points): 1.9 min on 16 vCPUs (AMD EPYC).", "Together these used 35 vCPU-hours."]}}